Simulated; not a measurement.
{"formula": "Nb4MnPt5", "space_group": "P4/mmm", "property": "Bader charges", "method": {"name": "r²SCAN, with Bader's analysis of the density", "program": "our DFT code", "known_error": "In our tests on over 100 crystals, our DFT code's and VASP's mean charges of an element differed by 0.01 e in the median, and by about 0.3 e at most, in perchlorates, where our DFT code's match a calculation with all the electrons."}, "notes": ["Sites are numbered by element in the order of the structure's list, and are given only where an element's atoms differ by 0.05 e or more.", "A Bader charge is not an oxidation state: in a salt it's usually smaller, and in an alloy it also counts how the atoms share the space.", "Our own script averages the atoms' charges, and gives any maximum of the density on a bond between two like atoms of a non-metal or metalloid to those atoms.", "Electrons between the atoms, as in an electride, count as an atom's unless the density has a maximum there.", "The values leave out spin–orbit coupling.", "The remaining notes are on the crystal's structure and ground state.", "r²SCAN can give a metal moments that are too large, or that the real one lacks, and can choose the wrong order."], "values": {"mean_charges_e": {"Nb": 1.14, "Mn": 0.89, "Pt": -1.09}, "charges_of_unlike_sites_e": {"Pt1": -1.13, "Pt2": -1.03, "Pt3": -1.13}, "mean_basin_volumes_Å3": {"Nb": 13.2, "Mn": 10.6, "Pt": 19.1}}, "structure": {"cell": {"a": 2.812, "c": 20.078}, "sites": [["Nb", "2g", 0, 0, 0.1938], ["Nb", "2g", 0, 0, 0.398], ["Mn", "1a", 0, 0, 0], ["Pt", "1d", 0.5, 0.5, 0.5], ["Pt", "2h", 0.5, 0.5, 0.0937], ["Pt", "2h", 0.5, 0.5, 0.2954]], "relaxed_in": "r²SCAN", "starting_structure": "a calculated one from the Alexandria database"}, "ground_state": {"method": "r²SCAN", "program": "our DFT code", "energy_above_hull_meV_per_atom": 3, "magnetic_order": "antiferromagnetic"}, "run_times": {"this_property": ["Our DFT code, r²SCAN single point with Bader charges (20 atoms, 324 k-points, spin-polarised): 37 s on 16 vCPUs (AMD EPYC)."]}}